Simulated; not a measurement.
{"formula": "ZrAl8C7", "space_group": "R-3m", "property": "dilute substitutional solute", "of": {"solute": "O", "on_the_site_of": "C"}, "method": {"name": "r²SCAN supercell, relaxed in a fixed cell and corrected for its strain", "program": "dft", "known_error": "In pure non-magnetic metals, plain r²SCAN missed 22 measured heats of solution by 0.13 eV on average and up to 0.5, 32 changes of volume by 0.6 Å³ and up to 3.8, with transition metals' the worst, and 18 bindings with a vacancy by 0.07 eV and up to 0.2, and all three heats at saturation were 0.3 to 0.7 eV too high; no compound was checked."}, "notes": ["An element's sites are numbered in the order in which the structure lists them."], "caution": "Some of these results are doubtful; see the notes after them.", "structure": {"cell": {"a": 3.343, "c": 57.826}, "sites": [["Zr", "3a", 0, 0, 0], ["Al", "6c", 0, 0, 0.1839], ["Al", "6c", 0, 0, 0.2544], ["Al", "6c", 0, 0, 0.3733], ["Al", "6c", 0, 0, 0.4438], ["C", "3b", 0, 0, 0.5], ["C", "6c", 0, 0, 0.217], ["C", "6c", 0, 0, 0.3095], ["C", "6c", 0, 0, 0.4066]], "relaxed_in": "r²SCAN", "starting_structure": "a calculated one from the Materials Cloud three-dimensional crystals database, as copied in the data set Massive Atomic Diversity"}, "values": {"replaces": "C", "site": ["C", "6c", 0, 0, 0.217], "heat_of_solution_from_its_element_eV": -5.4, "chemical_potential_of_the_replaced_atom_for_that_heat_from_its_element_eV": 0.0, "heat_of_solution_at_saturation_eV": -0.14, "change_of_volume_Å3_per_solute_atom": -5.2}, "ground_state": {"method": "r²SCAN", "program": "dft", "energy_above_hull_meV_per_atom": 11, "magnetic_order": "none"}, "notes_on_the_results": {"notes": ["One atom of O took the place of one of C in a supercell of 112 atoms that repeats every 8.8 Å, and the atoms were relaxed in the fixed cell. Each of four unlike sites was calculated.", "Its heat of solution on C2 is −5.40 eV, counted from O₂ molecules, so dissolving it gives off heat. That is for the growth of the host that favours the solute most, with a chemical potential, counted from the element at 0 K, of 0.00 eV for C, in equilibrium with elemental C. The heat would be −5.31 eV on C4, −3.77 eV on C3 and −2.88 eV on C1. At saturation the heat on C2 is −0.14 eV, with chemical potentials, counted from the elements at 0 K, of −5.26 eV for O and 0.00 eV for C, in equilibrium with elemental C, solid Al₄C₃ from the Materials Project and solid Al₄CO₄ from the Materials Project. With little or no cost even then, it may dissolve far beyond the dilute limit, or form a compound that isn't listed. The other elements' sites weren't calculated, and may be cheaper.", "With the O on C2, relaxing moves the nearest atoms: 5 Al by 0.01 to 0.61 Å outwards. The O ends 0.18 Å off the site, and as nearest neighbours has 5 Al at 1.86 to 2.96 Å. By the cell's stress and the host's bulk modulus, each atom of O would shrink the crystal by 5.2 Å³, or 44% of a mean atom's volume. This state has no moments, and no run started with one on the solute.", "On C4 the O would change the volume by −5.4 Å³, and has 5 Al at 1.91 to 2.81 Å. On C3 it would change the volume by −1.4 Å³, and has 3 Al at 2.13 Å and 3 Zr at 2.62 Å. On C1 it would change the volume by +5.6 Å³, ends 0.60 Å off the site, and has 3 Al at 1.89 to 1.93 Å.", "No site between the atoms was calculated. Each cell was relaxed again after the O had been pushed 0.3 Å off its place, so that no symmetry could hold it. That lowered the cell's energy by 0.45 eV for the lone O on C1, and the results above are for that form. A lower form may still have been missed. Zero-point motion and the entropy of vibrations are left out.", "Only the neutral solute was calculated. The host's bands only touch or overlap slightly, so the real crystal may have a gap, and a charged solute may then cost less.", "The remaining notes are on the crystal's structure and ground state.", "The ground state's bands, in r²SCAN, touch or overlap only slightly, and that functional can close a real gap."]}, "run_times": {"this_property": ["Choice of a supercell, 2 runs: 2 to 3 s each on 16 vCPUs (AMD EPYC).", "r²SCAN single point (16 atoms, 980 k-points): 46 s on 16 vCPUs (AMD EPYC).", "r²SCAN single point, 12 runs: from 35 s (16 atoms, 980 k-points) to 5.1 min (112 atoms, 140 k-points) on 16 vCPUs (AMD EPYC), summing to 28 min.", "r²SCAN relaxation in a fixed cell, 13 runs (112 atoms, 18 k-points): from 39 s (5 steps) to 86 s (8 steps) on 16 vCPUs (AMD EPYC), summing to 14 min.", "Together these used 11 vCPU-hours.", "Its runs, timed or not, include those on the perfect crystal, but not any shared ones behind its elements' energies and its competing phases."]}}